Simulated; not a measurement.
{"formula": "CdZnMnTe3", "space_group": "Imm2", "property": "relaxed structure and formation energy", "method": {"name": "r²SCAN+rVV10", "program": "dft"}, "notes": ["A learned potential took the relaxation's first steps, and DFT finished it. No distortion of lower symmetry was looked for, except any that an order of spins or orbitals brings, so the crystal may be unstable against one.", "The values with spin–orbit coupling rest on a further run, with no atom moved and the spins started along c. All the others leave it out.", "The hull is built from a list of measured and predicted phases of these elements, in the same method. Most of those were relaxed by a learned potential and then loosely by DFT, which in a few left the potential's cell as it was.", "In our tests the cohesive energies of 22 transition metals missed by 0.4 eV per atom on average, and a compound carries its elements' errors in proportion.", "A label such as Te1 counts that element's sites, in the structure's order.", "Our list of phases has no other structure of this formula, so none was compared.", "The relaxed crystal is itself among the listed phases, one from the Materials Project.", "Its gap is called direct or indirect in the zone of the magnetic cell, which is twice as large as the crystal's primitive cell and folds its bands.", "Without a U, the gap in r²SCAN+rVV10 of a compound with moments on an open d shell can be several times too narrow.", "With spin–orbit coupling a gap in r²SCAN+rVV10 is usually too narrow, so it needn't be nearer the real one than the gap without.", "r²SCAN+rVV10 can choose the wrong magnetic order, or give one to a crystal that really has none."], "structure": {"cell": {"a": 4.419, "b": 4.432, "c": 19.05}, "sites": [["Cd", "2a", 0, 0, 0], ["Zn", "2a", 0, 0, 0.333], ["Mn", "2a", 0, 0, 0.6726], ["Te", "2b", 0, 0.5, 0.2556], ["Te", "2b", 0, 0.5, 0.591], ["Te", "2b", 0, 0.5, 0.91]], "relaxed_in": "r²SCAN+rVV10", "before_relaxation": {"source": "a calculated one from the Materials Project", "space_group": "Imm2", "cell": {"a": 4.508, "b": 4.52, "c": 19.146}, "sites": [["Cd", "2a", 0, 0, 0], ["Zn", "2a", 0, 0, 0.3322], ["Mn", "2a", 0, 0, 0.6717], ["Te", "2b", 0, 0.5, 0.2534], ["Te", "2b", 0, 0.5, 0.5911], ["Te", "2b", 0, 0.5, 0.9097]]}}, "values": {"formation_energy_eV_per_atom": -0.521, "energy_above_hull_meV_per_atom": 18, "cohesive_energy_eV_per_atom": 2.85, "band_gap_eV": 1.81, "gap_is_direct": true, "least_direct_gap_eV": 1.81, "density_g_per_cm3": 5.48, "volume_Å3_per_atom": 31.09, "magnetic_order": "antiferromagnetic", "kind_of_order_is_decided_in_this_method": true, "net_moment_μB_per_formula_unit": 0.0, "formation_energy_with_spin_orbit_eV_per_atom": -0.512, "band_gap_with_spin_orbit_eV": 1.61, "dimensions_of_bonding": 3, "is_polar": true, "nearest_neighbours_Å": {"Zn–Te": 2.65, "Mn–Te": 2.71, "Cd–Te": 2.8}, "neighbours": {"Cd": "4 Te (2 at 2.80 and 2 at 2.81 Å) [CdTe₄ tetrahedron, angles 104 to 112°]", "Zn": "4 Te (2 at 2.65 and 2 at 2.66 Å) [ZnTe₄ tetrahedron]", "Mn": "4 Te (2 at 2.71 and 2 at 2.72 Å) [MnTe₄ tetrahedron]", "Te1": "2 Zn at 2.66 Å and 2 Mn at 2.72 Å", "Te2": "2 Mn at 2.71 Å and 2 Cd at 2.81 Å", "Te3": "2 Zn at 2.65 Å and 2 Cd at 2.80 Å"}, "lowest_mixture_of_other_formulas": [{"formula": "CdTe", "space_group": "F-43m", "share_of_atoms": 0.333, "formation_energy_eV_per_atom": -0.517, "structure_is_from": "the Materials Project"}, {"formula": "MnTe", "space_group": "P4/nmm", "share_of_atoms": 0.333, "formation_energy_eV_per_atom": -0.568, "structure_is_from": "our own calculations"}, {"formula": "ZnTe", "space_group": "F-43m", "share_of_atoms": 0.333, "formation_energy_eV_per_atom": -0.534, "structure_is_from": "the Materials Project"}], "energy_above_that_mixture_meV_per_atom": 18}, "notes_on_the_results": {"notes": ["Through its 4 Te, Cd shares corners with 4 Cd (Cd–Te–Cd 104 to 105°), 4 Zn and 4 Mn. Through its 4 Te, Zn shares corners with 4 Cd, 4 Zn (Zn–Te–Zn 113°) and 4 Mn. Through its 4 Te, Mn shares corners with 4 Cd, 4 Zn and 4 Mn (Mn–Te–Mn 109 to 110°).", "The formation energy is relative to hcp Cd, hcp Zn, antiferromagnetic δ-Mn (lower in r²SCAN+rVV10 than its usual form) and trigonal Te.", "The MnTe in the mixture lies 12 meV per atom below its usual form, which is in space group P6_3/mmc (COD 1537607)."], "on_the_method": {"known_error": "On compounds with a large volume per atom in our tests, it missed measured formation enthalpies by 0.06 eV per atom and volumes by 1.7% on average. Its competing phases and elements may have used any of our builds. Put on one zero, their energies agreed within 0.13 meV per atom in nine of ten, but about one magnetic run in fifty ended in another state."}}, "run_times": {"relaxation_and_ground_state": ["r²SCAN+rVV10 single point, 11 runs (spin-polarised): from 8 s (6 atoms, 64 k-points, light settings) to 25 s (12 atoms, 96 k-points) on 4 vCPUs, summing to 2.5 min.", "r²SCAN+rVV10 relaxation, 2 runs (spin-polarised, 5 steps): 28 s (6 atoms, 48 k-points) and 36 s (12 atoms, 24 k-points) on 4 vCPUs (Intel Xeon 6975P-C).", "r²SCAN+rVV10 single point with band energies, 3 runs (12 atoms, spin-polarised): from 26 s (24 k-points, bands at 12 k-points) to 2.4 min (96 k-points, bands at 80 k-points) on 4 vCPUs (Intel Xeon), summing to 3.6 min.", "r²SCAN+rVV10+SOC single point with band energies (12 atoms, 24 k-points, bands at 12 k-points): 86 s on 4 vCPUs (Intel Xeon 6975P-C).", "r²SCAN+rVV10+SOC single point with band energies (12 atoms, 24 k-points, with a search for the band edges over many further k-points): 14 s on 16 vCPUs (AMD EPYC 9R45).", "Together these used 38 vCPU-minutes."]}}